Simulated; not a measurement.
{"formula": "Ag2Sb3S6", "space_group": "C2/m", "property": "relaxed structure and formation energy", "method": {"name": "r²SCAN", "program": "dft", "known_error": "On compounds other than oxides and halides in our tests, it missed measured formation enthalpies by 0.06 eV per atom and volumes by 1.6% on average. Its competing phases and elements may have used any of our builds. Put on one zero, their energies agreed within 0.13 meV per atom in nine of ten, but about one magnetic run in fifty ended in another state."}, "notes": ["A learned potential took the relaxation's first steps, and DFT finished it. No distortion of lower symmetry was looked for, except any that an order of spins or orbitals brings, so the crystal may be unstable against one.", "The values with spin–orbit coupling rest on a further run, with no atom moved. All the others leave it out.", "The hull is built from a list of measured and predicted phases of these elements, in the same method. Most of those were relaxed by a learned potential and then loosely by DFT, which in a few left the potential's cell as it was.", "In our tests the cohesive energies of 22 transition metals missed by 0.4 eV per atom on average, and a compound carries its elements' errors in proportion.", "The states at the Fermi level are averaged over about 0.1 eV.", "A label such as Sb1 counts that element's sites, in the structure's order.", "The formation energy is relative to fcc Ag, rhombohedral Sb and orthorhombic S₈.", "Our list of phases has no other structure of this formula, so none was compared."], "structure": {"cell": {"a": 6.756, "b": 11.641, "c": 6.748, "beta": 110.88}, "sites": [["Ag", "4g", 0, 0.1657, 0], ["Sb", "2c", 0, 0, 0.5], ["Sb", "4h", 0, 0.3325, 0.5], ["S", "4i", 0.2342, 0, 0.2455], ["S", "8j", 0.2497, 0.1718, 0.7449]], "relaxed_in": "r²SCAN", "before_relaxation": {"source": "a calculated one from the Alexandria database", "space_group": "C2/m", "cell": {"a": 6.779, "b": 11.69, "c": 6.806, "beta": 110.64}, "sites": [["Ag", "4g", 0, 0.1654, 0], ["Sb", "2c", 0, 0, 0.5], ["Sb", "4h", 0, 0.3326, 0.5], ["S", "4i", 0.2344, 0, 0.2465], ["S", "8j", 0.2488, 0.1722, 0.7442]]}}, "values": {"formation_energy_eV_per_atom": -0.198, "energy_above_hull_meV_per_atom": 63, "cohesive_energy_eV_per_atom": 3.03, "band_gap_eV": 0.0, "states_at_fermi_level_per_eV_per_atom": 0.43, "unenhanced_sommerfeld_coefficient_mJ_per_K2_per_mol_of_atoms": 1.01, "density_g_per_cm3": 5.18, "volume_Å3_per_atom": 22.54, "magnetic_order": "none", "formation_energy_with_spin_orbit_eV_per_atom": -0.189, "band_gap_with_spin_orbit_eV": 0.0, "states_at_fermi_level_with_spin_orbit_per_eV_per_atom": 0.43, "dimensions_of_bonding": 3, "is_polar": false, "nearest_neighbours_Å": {"Ag–S": 2.66, "Sb–S": 2.66}, "neighbours": {"Ag": "6 S (2 at 2.66, 2 at 2.71 and 2 at 2.81 Å) [AgS₆ octahedron]", "Sb1": "6 S (2 at 2.72 and 4 at 2.76 Å) [SbS₆ octahedron, angles 87 to 93°]", "Sb2": "6 S (2 at 2.66, 2 at 2.75 and 2 at 2.79 Å) [SbS₆ octahedron]", "S1": "2 Ag at 2.66 Å and 3 Sb (1 at 2.72 and 2 at 2.79 Å)", "S2": "3 Sb (1 at 2.66, 1 at 2.75 and 1 at 2.76 Å) and 2 Ag at 2.71 and 2.81 Å"}, "shortest_distances_of_other_pairs_Å": {"Ag–Sb": 3.83, "Ag–Ag": 3.86, "Sb–Sb": 3.87}, "lowest_mixture_of_other_formulas": [{"formula": "AgSbS2", "space_group": "C2/c", "share_of_atoms": 0.727, "formation_energy_eV_per_atom": -0.264, "structure_is_from": "the Materials Project"}, {"formula": "Sb2S3", "space_group": "Pnma", "share_of_atoms": 0.227, "formation_energy_eV_per_atom": -0.304, "structure_is_from": "the Materials Project"}, {"formula": "S", "share_of_atoms": 0.045}], "energy_above_that_mixture_meV_per_atom": 63}, "notes_on_the_results": {"notes": ["Through its 6 S, Ag shares edges with 3 Ag and 6 Sb, and corners with 6 Sb. Through its 6 S, each Sb shares edges with 4 Ag and 6 Sb, and corners with 4 Ag.", "The relaxed crystal is itself among the listed phases, one from Alexandria.", "No lower state came from starting with parallel spins."]}, "run_times": {"relaxation_and_ground_state": ["The learned potential PET-MAD, first guess at the structure, which DFT may not use (11 atoms): 14 s on 4 vCPUs (AMD EPYC).", "r²SCAN single point, 2 runs (11 atoms): 16 s (36 k-points, spin-polarised) and 16 s (135 k-points, light settings) on 4 vCPUs (AMD EPYC).", "r²SCAN single point, 3 runs (11 atoms): from 4 s (135 k-points, spin-polarised, light settings) to 11 s (360 k-points) on 16 vCPUs (AMD EPYC), summing to 24 s.", "r²SCAN relaxation (11 atoms, 180 k-points, 5 steps): 13 s on 16 vCPUs (AMD EPYC).", "r²SCAN single point with band energies (11 atoms, 192 k-points, bands at 272 k-points): 18 s on 16 vCPUs (AMD EPYC).", "r²SCAN single point with density of states (11 atoms, 84 k-points, 672-point k-mesh for the density of states): 15 s on 16 vCPUs (AMD EPYC).", "r²SCAN+SOC single point with density of states (11 atoms, 84 k-points, 672-point k-mesh for the density of states): 40 s on 16 vCPUs (AMD EPYC).", "Together these used 32 vCPU-minutes."]}}